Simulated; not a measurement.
{"formula": "CuGaGeTe4", "space_group": "I-4", "property": "electric field gradients and quadrupole couplings", "method": {"name": "r²SCAN+rVV10", "program": "dft", "known_error": "In our tests on 74 crystals, 83 quadrupole couplings of various elements lay typically 10% from the measured ones, and within 25% four times in five, though small ones can be far off."}, "notes": ["The gradients are for atoms at rest. Vzz is the tensor's principal value of largest size. A coupling is the size of eQVzz/h, for the isotope's tabulated quadrupole moment Q (Stone, IAEA, INDC(NDS)-0833, 2021).", "Spin–orbit coupling is left out, which can move the gradients at and beside Te. In our tests it moved some heavy elements' by next to nothing, and Bi's in Bi₂Se₃ by over half.", "The remaining notes are on the crystal's structure and ground state.", "r²SCAN+rVV10 puts Cu's and Ag's filled d levels too high, so such a compound's gap is typically 0.6 to 1.1 eV too narrow, and can close.", "With spin–orbit coupling a gap in r²SCAN+rVV10 is usually too narrow, so it needn't be nearer the real one than the gap without."], "caution": "Some of these results are doubtful; see the notes after them.", "structure": {"cell": {"a": 5.891, "c": 11.668}, "sites": [["Cu", "2a", 0, 0, 0], ["Ga", "2c", 0, 0.5, 0.25], ["Ge", "2b", 0, 0, 0.5], ["Te", "8g", 0.2271, 0.2667, 0.868]], "relaxed_in": "r²SCAN+rVV10", "starting_structure": "a calculated one, made by putting other elements into a structure from the Materials Project or the Crystallography Open Database and relaxing it with the learned potential PET-OMat"}, "values": {"sites": {"Cu": {"Vzz_1e21_V_per_m2": 0.69, "asymmetry": 0.0, "Vzz_axis": "along c", "isotope": "63Cu", "quadrupole_coupling_size_MHz": 3.67, "highest_NQR_line_MHz": 1.84}, "Ga": {"Vzz_1e21_V_per_m2": 0.46, "asymmetry": 0.0, "isotope": "69Ga", "quadrupole_coupling_size_MHz": 1.91, "highest_NQR_line_MHz": 0.957}, "Ge": {"Vzz_1e21_V_per_m2": 0.191, "asymmetry": 0.0, "isotope": "73Ge", "quadrupole_coupling_size_MHz": 0.907, "highest_NQR_line_MHz": 0.151}, "Te": {"Vzz_1e21_V_per_m2": -42.7, "asymmetry": 0.91}}}, "ground_state": {"method": "r²SCAN+rVV10", "program": "dft", "energy_above_hull_meV_per_atom": 0, "magnetic_order": "none"}, "notes_on_the_results": {"notes": ["By Löwdin's projections, Cu's d orbitals hold 9.81 electrons, and dxy + dx²−y² − (dxz + dyz)/2 − dz² is +0.01, with z along the axis of Vzz. These counts move charge from anions to cations, so they compare only between sites with like neighbours, and to about 0.03 electron. A positive imbalance makes Vzz more positive, but uneven p orbitals, which aren't counted, often outweigh it.", "Where the asymmetry is near 1, Vzz's sign and axis say little."]}, "run_times": {"this_property": ["r²SCAN+rVV10 single point with electric field gradients (7 atoms, 200 k-points): 21 s on 4 vCPUs (AMD EPYC).", "r²SCAN+rVV10 single point (7 atoms, 200 k-points): 58 s on 4 vCPUs (Intel Xeon).", "Together these used 5.3 vCPU-minutes."]}}